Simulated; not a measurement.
{"formula": "Ti9Ta4Al11", "space_group": "Cmmm", "property": "orbital make-up of the electronic states", "method": {"name": "r²SCAN, with Löwdin's projections of the states", "program": "our DFT code", "known_error": "In our tests on 61 crystals, our DFT code and VASP agreed within 0.05 eV on a centre and 1 point on a share nine times in ten, but another choice of orbitals often changes a share by 10 to 60% of itself, and typically moves a centre by 0.1 eV, or by 0.3 for an early metal's d and 0.7 for a metal's p."}, "notes": ["Our DFT code projects the states on free atoms' orbitals, made orthogonal by Löwdin's method, and our own script averages over energy, so counts and shares are approximate.", "A shell's centre is the mean energy of the middle 80% of its filled states, over all its element's atoms, and its marks are the means around their 10% and 90% points. Its count includes its share of the bonds, so a formally empty shell has one too.", "Energies are from the Fermi level, and states are counted down to −17 eV. A shell may have gaps between its marks, so its centre is a mean and needn't be a level. Weight in a distant band can pull a mark far out, and the centre too.", "Densities of states are of both spins, and are converged to about 5%, except beside narrow peaks and in dips. Those at the Fermi level are averaged over about 0.1 eV, so beside a steep edge they take in its tail.", "The rest of the states lies in shells that aren't named, such as most elements' outer s, or in no orbital, as between the atoms. Most metals' empty p shells aren't projected on, so their neighbours' counts and shares take in part of that weight.", "These states are calculated without spin–orbit coupling, which would split Ta 5d.", "The remaining notes are on the crystal's structure and ground state.", "r²SCAN can give a metal moments that are too large, or that the real one lacks, and can choose the wrong order."], "caution": "The crystal's structure or ground state is in some doubt; see the notes after the results.", "structure": {"cell": {"a": 16.898, "b": 16.743, "c": 2.79}, "sites": [["Ti", "2a", 0, 0, 0], ["Ti", "8p", 0.1193, 0.4151, 0], ["Ti", "8p", 0.1239, 0.2477, 0], ["Ta", "8p", 0.1365, 0.0846, 0], ["Al", "2c", 0.5, 0, 0.5], ["Al", "4h", 0.2588, 0, 0.5], ["Al", "4j", 0, 0.1516, 0.5], ["Al", "4j", 0, 0.3287, 0.5], ["Al", "8q", 0.2449, 0.3322, 0.5]], "relaxed_in": "r²SCAN", "starting_structure": "a calculated one from the Alexandria database"}, "values": {"filled_shells": {"Ti 3d": {"electrons_per_atom": 3.0, "centre_eV": -1.51, "lower_mark_eV": -3.9, "upper_mark_eV": -0.3}, "Ta 5d": {"electrons_per_atom": 4.2, "centre_eV": -2.18, "lower_mark_eV": -4.7, "upper_mark_eV": -0.6}, "Al 3p": {"electrons_per_atom": 2.4, "centre_eV": -3.21, "lower_mark_eV": -6.7, "upper_mark_eV": -1.0}}, "states_at_the_fermi_level_per_eV_per_atom": 0.53, "mean_states_per_eV_per_atom_in_ranges_from_the_fermi_level": {"−1.5 to 0 eV": 0.72, "−0.3 to 0 eV": 0.64, "0 to 0.3 eV": 0.57, "0 to 1.5 eV": 0.68}, "shares_at_the_fermi_level_percent": {"Ti 3d": 65, "Ta 5d": 16, "Al 3p": 11, "the rest": 8}, "states_at_the_fermi_level_per_eV_per_atom_of_its_element": {"Ti 3d": 0.92, "Ta 5d": 0.51, "Al 3p": 0.13}}, "ground_state": {"method": "r²SCAN", "program": "our DFT code", "energy_above_hull_meV_per_atom": 69, "magnetic_order": "ferromagnetic", "kind_of_order_is_decided_in_this_method": false}, "notes_on_the_results": {"notes": ["Within 1.5 eV of the Fermi level the density of states, per eV and atom and averaged over about 0.1 eV, is highest (0.90) at the upper end of that range. Within 1.5 eV of the Fermi level it is lowest (0.53) at the Fermi level.", "The remaining notes are on the crystal's structure and ground state.", "The magnetic order is undecided, since the lowest states are too close to rank with confidence."]}, "run_times": {"this_property": ["Our DFT code, r²SCAN single point with density of states (24 atoms, 117 k-points, 828-point k-mesh for the density of states, spin-polarised): 3.1 min on 16 vCPUs (Intel Xeon)."]}}